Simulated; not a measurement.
{"formula": "CrV2Te3Se", "space_group": "Cm", "property": "orbital make-up of the electronic states", "method": {"name": "r²SCAN, with Löwdin's projections of the states", "program": "our DFT code", "known_error": "In our tests on 61 crystals, our DFT code and VASP agreed within 0.05 eV on a centre and 1 point on a share nine times in ten, but another choice of orbitals often changes a share by 10 to 60% of itself, and typically moves a centre by 0.1 eV, or by 0.3 for an early metal's d and 0.7 for a metal's p."}, "notes": ["Our DFT code projects the states on free atoms' orbitals, made orthogonal by Löwdin's method, and our own script averages over energy, so counts and shares are approximate.", "A shell's centre is the mean energy of the middle 80% of its filled states, over all its element's atoms, and its marks are the means around their 10% and 90% points. Its count includes its share of the bonds, so a formally empty shell has one too.", "Energies are from the Fermi level, and states are counted down to −17 eV. A shell may have gaps between its marks, so its centre is a mean and needn't be a level. Weight in a distant band can pull a mark far out, and the centre too.", "Densities of states are of both spins, and are converged to about 5%, except beside narrow peaks and in dips. Those at the Fermi level are averaged over about 0.1 eV, so beside a steep edge they take in its tail.", "The rest of the states lies in shells that aren't named, such as most elements' outer s, or in no orbital, as between the atoms. Most metals' empty p shells aren't projected on, so their neighbours' counts and shares take in part of that weight.", "These states are calculated without spin–orbit coupling, which would split Se 4p and Te 5p.", "The remaining notes are on the crystal's structure and ground state.", "Without a U, r²SCAN can turn an insulating sulfide or selenide with moments into a metal, as r²SCAN did GaV₄S₈ in our tests, though most such metals had no gap in HSE06 either.", "r²SCAN can give a metal moments that are too large, or that the real one lacks, and can choose the wrong order."], "structure": {"cell": {"a": 13.878, "b": 3.883, "c": 6.907, "beta": 117.93}, "sites": [["Cr", "2a", 0, 0, 0], ["V", "2a", 0.2766, 0, 0.2682], ["V", "2a", 0.5154, 0, 0.5316], ["Te", "2a", 0.1387, 0, 0.8185], ["Te", "2a", 0.3776, 0, 0.7229], ["Te", "2a", 0.6335, 0, 0.2969], ["Se", "2a", 0.8981, 0, 0.2459]], "relaxed_in": "r²SCAN", "starting_structure": "a calculated one, made by putting other elements into a structure from the Materials Project or the Crystallography Open Database and relaxing it with the learned potential PET-OMat"}, "values": {"filled_shells": {"Cr 3d": {"electrons_per_atom": 4.9, "centre_eV": -2.25, "lower_mark_eV": -4.3, "upper_mark_eV": -1.0}, "V 3d": {"electrons_per_atom": 3.8, "centre_eV": -1.68, "lower_mark_eV": -4.1, "upper_mark_eV": -0.5}, "Te 5s": {"electrons_per_atom": 1.8, "centre_eV": -11.42, "lower_mark_eV": -12.2, "upper_mark_eV": -9.4}, "Te 5p": {"electrons_per_atom": 4.5, "centre_eV": -3.04, "lower_mark_eV": -5.0, "upper_mark_eV": -1.1}, "Se 4p": {"electrons_per_atom": 4.7, "centre_eV": -3.74, "lower_mark_eV": -5.3, "upper_mark_eV": -1.8}}, "states_at_the_fermi_level_per_eV_per_atom": 0.24, "mean_states_per_eV_per_atom_in_ranges_from_the_fermi_level": {"−1.5 to 0 eV": 0.71, "−0.3 to 0 eV": 0.28, "0 to 0.3 eV": 0.23, "0 to 1.5 eV": 0.41}, "shares_at_the_fermi_level_percent": {"V 3d": 67, "Te 5p": 17, "Cr 3d": 6, "Se 4p": 5, "Te 5s": 1, "the rest": 4}, "states_at_the_fermi_level_per_eV_per_atom_of_its_element": {"Cr 3d": 0.11, "V 3d": 0.57, "Te 5s": 0.004, "Te 5p": 0.096, "Se 4p": 0.083}}, "ground_state": {"method": "r²SCAN", "program": "our DFT code", "energy_above_hull_meV_per_atom": 38, "magnetic_order": "ferromagnetic"}, "notes_on_the_results": {"notes": ["Within 1.5 eV of the Fermi level the density of states, per eV and atom and averaged over about 0.1 eV, is highest (1.20) at −1.00 eV. Within 1.5 eV of the Fermi level it is lowest (0.20) at +0.20 eV."]}, "run_times": {"this_property": ["Our DFT code, r²SCAN single point with density of states (7 atoms, 600 k-points, 3,564-point k-mesh for the density of states, spin-polarised): 4.4 min on 16 vCPUs (AMD EPYC)."]}}